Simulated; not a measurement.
{"material": "amorphous SiO₂/largely crystalline HfO₂ with an oxide layer of 50% Dy and 50% P", "family": "dipole layers between amorphous silica and largely crystalline hafnia", "design": {"dopant": "Dy", "codopant": "P", "share": 50}, "added_cations_1e14_per_cm2": {"Dy": 3.63, "P": 3.63}, "method": "Learned potentials made this structure. NEP89 quenched the two films, and PET-MAD relaxed them, and then, with every mass set to 25 u, melted the middle of the stack at 5000 K, held it at 3200 K for 4.5 ps, cooled it to 1400 K in 9 ps and then to 100 K, and relaxed it. r²SCAN in our DFT code at 500 eV (PAW, Γ point, dipole correction) then relaxed it for up to 12 steps, towards 0.12 eV/Å. Atoms tagged 0 stayed where the potentials put them, and those tagged 2 moved as one body. The undoped stacks' and crystalline oxides' values were calculated beforehand in our DFT code, with the same PAW files. A threshold shift is the vacuum step of a blank, which is the same stack with a layer of HfO₂, less this stack's. The learned potential is poor for open 4f shells, so it melted Y in place of Dy, and only the DFT relaxation tells the two apart. There Dy is trivalent, with its 4f electrons held in the core, so their levels are left out of the gap. In trials with P alone, no chain of bonds joined the silica to the hafnia in 3 of 16 cells. The shift of such a cell is that of two separate faces with the oxide between them, and not of a bonded gate stack.", "check_against_measurements": "This method missed its check: for six elements, differences between mean shifts were 0.32 V off, where 0.25 was allowed and predicting no change gives 0.44. That supports a large change's direction, and not its size. The other quantities are unchecked. Measured with Dy alone, in other stacks: about −0.25 V from a 1 nm cap, of which an unknown share reached the interface (Van Elshocht et al., Journal of Vacuum Science and Technology B 27, 209, 2009). No measured shift was compared for P.", "limits": "There is no silicon channel, gate metal or fixed charge, and the layer was put at the interface by hand. The potentials have no explicit long-range electrostatics. PET-MAD's energies favour large dipoles more than r²SCAN's do, so it probably exaggerates differences between layers. The slab's free faces can set its gap. The melt's height is fixed by an assumed volume for each oxide, which the added thickness mostly repeats.", "note": "This is one small glass. Its step scatters from glass to glass by 0.6 to 1.2 V, depending on the layer, so only the mean of many is a prediction. A state's shares are as our DFT code divides it among the atoms, and another division would give other shares.", "caution": "Some of these results are doubtful; see the notes after them.", "zero_of_the_shifts": "The blank only adds HfO₂ to HfO₂, which should shift nothing, yet its vacuum step lies 0.26 ± 0.05 V from that of the stack with no layer, for an unknown cause. So the zero of these shifts is unsure by about that much, and those from the blank were mostly more negative than the measured ones. This layer's mean shift is negative from the blank and positive from the stack with no layer, so the calculation doesn't show which way it moves a threshold.", "threshold_shift_of_all_cells_V": {"mean": -0.204, "standard_error": 0.08, "cells": 128, "mean_from_the_stack_with_no_layer": 0.061}, "r2SCAN": {"vacuum_step_hafnia_less_silica_eV": -0.53, "slab_gap_eV": 4.15, "highest_filled_state_shares": {"Si": 0.0, "O": 0.95, "Hf": 0.04, "P": 0.0, "Dy": 0.01}, "lowest_empty_state_shares": {"Si": 0.01, "O": 0.48, "Hf": 0.51, "P": 0.0, "Dy": 0.01}, "threshold_shift_V": -0.711, "largest_force_left_eV_per_angstrom": 0.117, "dopants": {"Dy": {"effective_coordination_number": 4.95, "oxygen_bond_angstrom": 2.22, "share_of_its_oxygens_on_Si": 0.33, "share_of_its_oxygens_on_Hf": 0.38}, "P": {"effective_coordination_number": 3.91, "oxygen_bond_angstrom": 1.537, "share_of_its_oxygens_on_Si": 0.12, "share_of_its_oxygens_on_Hf": 0.44}}, "Si_O_Si_bridges": 44, "oxygens_on_one_Si": 8, "O_O_bonds": 0}, "structure_from_the_learned_potentials": {"cell_angstrom": [10.5, 10.5, 30.0], "elements": "Si Si O O O O Si Si O Si Si Si O O Si O O O O O Si Si Si O Si Si O O Si Si O Si O O O O O Si Si O O O O O O O O O O O Si O Si O O O Si O O O Si O O O O O O O O Si Si O O O O O Hf Hf Hf O O O Hf O O O O O Hf O Hf O Hf O O O O Hf O O Hf O Hf Hf Hf O O Hf Hf O Hf O O O O O Hf O O O O O Hf Hf Hf O Hf O Hf O O O O O O Hf O O O O O Hf O Hf P Dy O O O O Dy P P O O P O O O O O Dy O O Dy O O O", "tags": "111011101000100000101010100111110001000011100110010010100101111001100101112111111212122221212121122212221112112222121112212121122211112222221121111111111111111111111111", "positions_angstrom": [[1.33, 10.282, 12.326], [7.981, 1.159, 9.214], [1.659, 5.597, 9.477], [2.651, 1.291, 7.27], [1.964, 9.378, 13.463], [7.35, 9.726, 12.013], [4.403, 2.097, 18.215], [8.625, 1.405, 6.16], [5.849, 7.379, 12.395], [2.862, 2.906, 7.2], [1.826, 6.92, 8.553], [10.411, 3.842, 6.111], [3.367, 0.879, 17.678], [6.499, 3.457, 7.434], [7.624, 4.631, 7.478], [4.256, 3.054, 6.279], [7.015, 5.874, 6.654], [8.949, 10.359, 5.738], [2.82, 6.513, 12.902], [7.37, 8.236, 5.612], [8.8, 0.052, 11.83], [3.783, 0.12, 7.307], [2.487, 4.314, 9.93], [3.461, 9.398, 6.276], [6.249, 8.614, 11.403], [7.291, 8.768, 8.818], [8.755, 1.414, 7.804], [7.67, 5.86, 13.327], [9.013, 2.942, 12.806], [7.511, 4.002, 10.333], [8.728, 1.359, 12.786], [3.495, 5.166, 12.471], [2.096, 7.242, 5.407], [6.136, 8.044, 7.928], [7.091, 1.838, 5.674], [2.691, 3.787, 13.066], [9.135, 4.276, 7.023], [0.604, 6.722, 5.894], [6.324, 7.329, 6.465], [3.176, 3.6, 8.659], [1.447, 1.379, 12.657], [10.236, 9.846, 12.145], [7.179, 2.469, 9.792], [7.843, 4.937, 9.041], [9.776, 2.42, 5.528], [7.193, 7.996, 10.22], [2.124, 8.102, 9.664], [1.421, 3.504, 6.694], [3.222, 7.095, 7.73], [8.678, 3.698, 11.421], [3.409, 7.758, 6.252], [8.639, 8.682, 7.859], [6.328, 5.78, 12.519], [4.869, 7.239, 5.743], [4.702, 9.034, 10.931], [10.0, 7.893, 5.629], [8.78, 8.806, 6.211], [2.285, 10.191, 11.003], [7.026, 10.352, 9.066], [6.44, 4.903, 11.145], [1.416, 2.949, 12.391], [4.977, 5.05, 13.196], [1.528, 3.323, 10.808], [5.224, 0.85, 7.083], [3.758, 9.966, 8.768], [0.032, 3.436, 13.09], [3.669, 4.838, 10.904], [0.204, 5.249, 5.274], [0.657, 6.54, 7.512], [3.237, 9.256, 10.106], [5.748, 2.313, 6.562], [9.028, 0.646, 10.331], [9.526, 4.101, 16.307], [6.331, 2.701, 21.099], [7.916, 2.513, 24.721], [1.993, 7.17, 15.881], [5.495, 5.408, 17.364], [4.211, 4.278, 20.632], [5.751, 7.633, 20.426], [2.356, 8.532, 18.642], [6.616, 9.576, 17.274], [2.666, 6.017, 24.714], [9.678, 7.389, 20.617], [10.358, 2.515, 24.664], [1.005, 9.477, 21.057], [7.918, 6.011, 24.716], [2.659, 9.516, 24.718], [10.312, 7.768, 22.707], [9.062, 7.764, 24.293], [1.522, 10.314, 16.379], [6.476, 9.512, 23.193], [1.014, 2.425, 21.138], [9.063, 0.762, 24.296], [0.988, 6.182, 21.118], [7.589, 4.259, 22.904], [3.961, 6.496, 20.53], [0.22, 7.244, 18.972], [3.81, 0.764, 24.294], [5.062, 0.762, 22.709], [7.591, 0.76, 22.908], [0.336, 4.215, 20.558], [5.062, 7.762, 22.707], [3.81, 7.765, 24.291], [3.812, 4.264, 24.295], [9.891, 1.111, 20.528], [7.944, 7.82, 19.677], [8.045, 4.362, 18.323], [1.226, 6.017, 23.188], [7.662, 8.009, 17.617], [6.501, 5.917, 21.136], [6.476, 6.011, 23.192], [7.59, 7.764, 22.906], [5.062, 4.263, 22.71], [10.313, 0.764, 22.708], [7.971, 0.607, 19.826], [10.359, 6.016, 24.661], [2.235, 6.667, 19.519], [3.977, 2.376, 19.776], [4.2, 10.15, 20.153], [2.34, 7.768, 22.899], [2.341, 0.767, 22.902], [6.423, 9.432, 21.135], [6.475, 2.51, 23.194], [7.794, 0.624, 17.723], [1.223, 9.517, 23.188], [9.088, 5.523, 20.693], [5.833, 0.753, 20.463], [10.354, 9.517, 24.663], [1.227, 2.516, 23.19], [2.665, 2.516, 24.719], [6.829, 6.51, 16.422], [9.111, 9.624, 17.717], [5.889, 1.439, 18.457], [5.603, 4.503, 19.234], [5.101, 9.512, 24.661], [9.063, 4.261, 24.291], [5.107, 2.512, 24.667], [5.108, 6.016, 24.667], [7.911, 9.513, 24.726], [2.341, 4.266, 22.904], [2.379, 4.548, 19.947], [7.508, 4.259, 20.302], [10.313, 4.262, 22.705], [2.278, 10.188, 19.658], [2.93, 0.33, 16.182], [0.42, 8.582, 17.128], [0.658, 0.72, 19.126], [3.055, 5.885, 17.796], [9.206, 2.176, 17.911], [2.08, 4.598, 15.784], [3.345, 8.104, 14.271], [2.696, 5.86, 16.281], [9.359, 3.676, 17.735], [9.087, 2.97, 20.579], [2.996, 1.562, 15.299], [6.946, 2.777, 15.035], [9.244, 7.39, 16.364], [8.106, 3.372, 14.107], [5.772, 2.345, 14.194], [3.878, 9.735, 15.728], [4.18, 5.909, 15.714], [3.971, 3.411, 14.991], [5.696, 7.131, 18.505], [0.056, 4.174, 18.566], [8.448, 5.674, 15.288], [4.403, 3.345, 17.19], [6.534, 4.07, 15.809], [7.488, 1.681, 15.915]]}, "structure_after_r2SCAN": {"cell_angstrom": [10.5, 10.5, 30.0], "elements": "Si Si O O O O Si Si O Si Si Si O O Si O O O O O Si Si Si O Si Si O O Si Si O Si O O O O O Si Si O O O O O O O O O O O Si O Si O O O Si O O O Si O O O O O O O O Si Si O O O O O Hf Hf Hf O O O Hf O O O O O Hf O Hf O Hf O O O O Hf O O Hf O Hf Hf Hf O O Hf Hf O Hf O O O O O Hf O O O O O Hf Hf Hf O Hf O Hf O O O O O O Hf O O O O O Hf O Hf P Dy O O O O Dy P P O O P O O O O O Dy O O Dy O O O", "tags": "111011101000100000101010100111110001000011100110010010100101111001100101112111111212122221212121122212221112112222121112212121122211112222221121111111111111111111111111", "positions_angstrom": [[1.388, 10.242, 12.383], [8.003, 1.146, 9.226], [1.694, 5.59, 9.474], [2.651, 1.291, 7.27], [1.977, 9.345, 13.553], [7.408, 9.693, 12.008], [4.697, 2.041, 18.353], [8.625, 1.405, 6.16], [5.945, 7.334, 12.403], [2.862, 2.906, 7.2], [1.826, 6.92, 8.553], [10.411, 3.842, 6.111], [3.689, 0.793, 17.807], [6.499, 3.457, 7.434], [7.624, 4.631, 7.478], [4.256, 3.054, 6.279], [7.015, 5.874, 6.654], [8.949, 10.359, 5.738], [2.914, 6.466, 13.03], [7.37, 8.236, 5.612], [8.853, 0.032, 11.828], [3.783, 0.12, 7.307], [2.528, 4.317, 9.96], [3.461, 9.398, 6.276], [6.308, 8.567, 11.406], [7.291, 8.768, 8.818], [8.755, 1.414, 7.804], [7.704, 5.789, 13.465], [9.091, 2.926, 12.84], [7.562, 4.003, 10.361], [8.772, 1.349, 12.763], [3.561, 5.12, 12.55], [2.096, 7.242, 5.407], [6.136, 8.044, 7.928], [7.091, 1.838, 5.674], [2.782, 3.726, 13.132], [9.135, 4.276, 7.023], [0.604, 6.722, 5.894], [6.324, 7.329, 6.465], [3.176, 3.6, 8.659], [1.526, 1.34, 12.691], [10.293, 9.833, 12.151], [7.234, 2.47, 9.807], [7.843, 4.937, 9.041], [9.776, 2.42, 5.528], [7.249, 7.976, 10.206], [2.129, 8.105, 9.655], [1.421, 3.504, 6.694], [3.222, 7.095, 7.73], [8.721, 3.694, 11.463], [3.409, 7.758, 6.252], [8.639, 8.682, 7.859], [6.402, 5.737, 12.6], [4.869, 7.239, 5.743], [4.766, 8.966, 10.893], [10.0, 7.893, 5.629], [8.78, 8.806, 6.211], [2.37, 10.124, 11.08], [7.026, 10.352, 9.066], [6.508, 4.902, 11.192], [1.51, 2.912, 12.428], [5.052, 4.986, 13.247], [1.609, 3.299, 10.845], [5.224, 0.85, 7.083], [3.758, 9.966, 8.768], [0.119, 3.412, 13.088], [3.688, 4.856, 10.956], [0.204, 5.249, 5.274], [0.657, 6.54, 7.512], [3.281, 9.224, 10.113], [5.748, 2.313, 6.562], [9.066, 0.603, 10.314], [9.808, 4.158, 16.479], [6.576, 2.672, 21.297], [8.172, 2.47, 24.931], [2.273, 7.126, 16.058], [5.8, 5.331, 17.523], [4.537, 4.234, 20.815], [6.078, 7.563, 20.603], [2.633, 8.471, 18.88], [6.904, 9.54, 17.448], [2.922, 5.975, 24.924], [9.963, 7.345, 20.812], [10.614, 2.473, 24.874], [1.177, 9.517, 21.225], [8.174, 5.969, 24.926], [2.916, 9.474, 24.928], [10.568, 7.726, 22.917], [9.319, 7.722, 24.503], [1.812, 10.198, 16.574], [6.732, 9.47, 23.403], [1.29, 2.367, 21.348], [9.32, 0.719, 24.506], [1.27, 6.146, 21.319], [7.845, 4.217, 23.114], [4.272, 6.444, 20.688], [0.497, 7.187, 19.171], [4.066, 0.721, 24.504], [5.318, 0.72, 22.919], [7.847, 0.718, 23.118], [0.619, 4.153, 20.751], [5.318, 7.719, 22.917], [4.066, 7.723, 24.501], [4.068, 4.222, 24.505], [10.219, 1.018, 20.726], [8.221, 7.764, 19.881], [8.348, 4.344, 18.52], [1.482, 5.975, 23.398], [7.931, 7.963, 17.789], [6.761, 5.834, 21.337], [6.732, 5.969, 23.402], [7.846, 7.722, 23.116], [5.318, 4.221, 22.92], [10.569, 0.721, 22.918], [8.265, 0.573, 19.996], [10.615, 5.974, 24.871], [2.529, 6.586, 19.724], [4.259, 2.371, 19.893], [4.434, 10.205, 20.365], [2.596, 7.726, 23.109], [2.597, 0.725, 23.112], [6.67, 9.39, 21.327], [6.731, 2.467, 23.404], [8.095, 0.588, 17.898], [1.48, 9.475, 23.398], [9.373, 5.475, 20.893], [6.124, 0.722, 20.648], [10.61, 9.475, 24.873], [1.483, 2.474, 23.4], [2.921, 2.474, 24.929], [7.101, 6.473, 16.585], [9.4, 9.568, 17.924], [6.183, 1.389, 18.626], [5.904, 4.454, 19.387], [5.357, 9.47, 24.871], [9.319, 4.219, 24.501], [5.363, 2.47, 24.877], [5.365, 5.974, 24.877], [8.167, 9.471, 24.936], [2.597, 4.224, 23.114], [2.678, 4.497, 20.169], [7.817, 4.199, 20.493], [10.569, 4.22, 22.915], [2.543, 10.161, 19.822], [3.188, 0.273, 16.331], [0.671, 8.483, 17.336], [0.963, 0.743, 19.279], [3.303, 5.825, 17.969], [9.474, 2.172, 18.004], [2.326, 4.574, 15.939], [3.394, 8.112, 14.377], [2.979, 5.812, 16.455], [9.648, 3.676, 17.893], [9.378, 2.902, 20.752], [3.169, 1.52, 15.462], [7.181, 2.743, 15.212], [9.498, 7.35, 16.5], [8.316, 3.315, 14.232], [5.968, 2.354, 14.402], [4.126, 9.714, 15.772], [4.455, 5.828, 15.889], [4.122, 3.37, 15.116], [6.006, 7.069, 18.681], [0.348, 4.131, 18.751], [8.66, 5.647, 15.394], [4.692, 3.267, 17.296], [6.87, 4.043, 16.012], [7.727, 1.616, 16.048]]}, "notes_on_the_results": {"known_limit": "Where our DFT code holds a lanthanide's 4f shell in the core, it uses pslibrary's PAW files with an added f projector. That projector was set by agreement with VASP, so a repeat in VASP isn't wholly independent. "}, "run_times": ["melt and quench of 2 cells with the learned potential PET-MAD, 64 runs (168 atoms): 2,572 to 6,268 s each on 4 vCPUs (AMD EPYC, Intel Xeon).", "r²SCAN relaxation in our DFT code, 128 runs (168 atoms): 143 to 1,090 s each on 16 vCPUs (AMD EPYC, Intel Xeon).", "HSE06 single point in our DFT code, 4 runs (168 atoms): 658 to 1,428 s each on 16 vCPUs (AMD EPYC, Intel Xeon)."]}